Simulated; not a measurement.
{"film": "amorphous In–Ga–Zn oxide (In:Ga:Zn = 3:2:1)", "defect": "one added H", "method": "Plane-wave PAW DFT in VASP 6.6.1, with the potentials In_d, Ga_d_GW, Zn, O and H, at 450 eV, in a periodic amorphous cell of about 72 metal atoms, made self-consistent at the one k-point (¼, ¼, ¼). Each run begins with a rough one in PBEsol, which in a charged cell gives a BRMIX warning, as it starts from neutral atoms. Every run is a single point at a structure that r²SCAN relaxed in our DFT code, in a cell that a learned potential had quenched. A defect's structure is a minimum from a search about one site. It needn't be the lowest there, nor its charge the stable one. The cell has one defect for about 100 O, and a uniform background cancels any charge. Its O are matched to the perfect film's by the least movement, which also names any vacant site, and a distance from the defect is from the nearest of that site and its H. r²SCAN and LAK are meta-GGAs, and HSE06 is a screened hybrid. A shift is a core electron's binding energy, as XPS sees it, less its element's mean in the perfect cell. An initial-state shift has no hole, and is that of the depth of r²SCAN's 1s level, for the metals too. A shift with the hole comes from the cost in total energy of taking an electron from one atom's O 1s, In 3d, Ga 2p or Zn 2p shell and out of the cell, while the valence electrons relax, without spin, and the atoms and the other core electrons are held. That cost less the 1s level's depth is set against its mean over eight O, or two atoms of that metal, drawn at random from the perfect cell, and the difference is added to the initial-state shift. A defect's cell is aligned with the perfect one on the levels of the half of the atoms that lie furthest from the defect. The atoms described are any hydroxyl's O, the nearest metal to any H on metal and, where electrons are trapped, the nearby metal or pair of metals whose spheres gain most s electrons in r²SCAN. Beside an H, those must also match the metals that hold the electrons in our DFT code. If that leaves no O or no metal, the most changed one is added, which is that within 4 Å whose 1s level the defect moves most, up or down. In, Ga and Zn count as bonded to O within 2.65, 2.35 and 2.5 Å, and to H within 2.45, 2.2 and 2.25, and H to O within 1.3.", "film's_making": "The film is modelled by 8 cubic, periodic and stoichiometric cells of 174 atoms, with no surface and no hydrogen of their own. A learned potential cooled each from a melt, at 10 K/ps from 1,900 to 700 K, at no pressure. r²SCAN relaxed the cells to zero pressure, though a cube keeps a shear stress of about 1 GPa, and aged them: it put a vacancy (neutral, and +2) or a proton at each O, or a hydride beside each metal atom, relaxed, undid that and relaxed again, and kept any form that was over 0.04 eV lower with no O–O or metal–metal bond. A wider search can still find lower ones. A sputtered or ALD film isn't made so, and its structure may differ.", "known_errors": "An initial-state shift can have the wrong sign beside a defect: in our first 450 or so defects, r²SCAN's hole added 0.4 to 1.0 eV at a hydroxyl, and took 0.3 to 1.0 eV from a metal with trapped electrons, 0.2 ± 0.1 from a hydride's metal and 0.1 ± 0.2 from an O beside a vacancy. Beside a charged defect that was alone, with no free carriers, the shifts would be roughly 0.2 eV higher for each positive charge and lower for each negative one, which can be 100% of them, and that isn't added. The few drawn atoms leave the zero of the shifts with a hole unsure by about 0.04 eV, or 8% of a shift of 0.5 eV. In five defects' cells, a cutoff of 600 eV or four k-points moved r²SCAN's shifts by at most 0.01 eV, or 2% of their mean size. Between gases, such shifts were within about 5% of those of PySCF with all electrons, though each metal had only two or three gases. No larger cell was tried, and no second code has repeated a film.", "lab_check": "Against hydroxyls' measured O 1s shifts in eight crystalline hydroxides and oxyhydroxides, r²SCAN's were 14% (0.16 eV) off on average, mostly too small, which passes our bar of 25%. LAK's and HSE06's were 12% off. In amorphous InGaZnO₄, ZnGa₂O₄ and ZnAl₂O₄, seven separations of O 1s from a metal's line, less the same in that metal's own oxide, were 92% (0.23 eV) off in r²SCAN, which misses that bar, though the sources themselves scatter by 0.1 to 0.3 eV. The shifts of metal–metal bonds in GaSe and InSe had the right sign and were 33% too small, but are too few for a test. No shift at a vacancy or a hydride was checked.", "series": "XPS shifts: added H atoms in amorphous In–Ga–Zn oxide (In:Ga:Zn = 3:2:1)", "cell": {"name": "cell 3, site 121", "atoms_with_no_defect": "In36 Ga24 Zn12 O102", "side_Å": 12.99, "film's_density_g/cm³": 6.15}, "charge": "−1", "hydrogen_is": "a hydroxyl", "atoms_within_4_Å_of_the_defect_or_described_below,_by_their_numbers_in_this_cell,_xyz_in_Å": "H 174: 0.00 0.00 0.00; O 101: 0.20 -0.41 -0.86; Ga 47: -1.38 -1.61 -1.31; O 105: 2.41 -0.23 0.81; In 12: 0.92 1.23 -2.18; O 75: -0.03 2.35 1.54; O 117: -0.82 2.31 -1.39; In 34: 2.22 -1.54 -0.99; O 110: -2.65 -0.27 -1.13; In 25: 1.99 1.82 1.15; O 142: -1.25 -2.68 0.25; O 121: -2.38 0.00 1.81; In 11: 1.24 -1.29 2.42; O 100: 1.60 -2.78 0.65; O 81: 2.17 2.36 -0.87; O 90: -0.17 -2.24 -2.64; In 24: -1.77 -1.96 2.27; O 145: 1.42 0.86 3.22; O 167: 2.62 -0.13 -2.52; Ga 37: -3.60 -0.32 0.47; Zn 70: -2.84 1.62 -1.69; In 5: -1.33 3.49 0.38; O 129: -0.15 0.17 -3.81; Ga 48: 0.18 -3.89 0.47; Ga 46: -0.10 2.07 3.41", "about_this_form": ["In r²SCAN this form's highest filled level lies over the conduction edge or within 0.3 eV of it, so in a larger cell the band may take its electrons.", "Its H is bonded as at charge +1, and metals nearby trap the two further electrons. Except in Ga-rich films with no In, such forms nearly always lie over their site's form at +1 in HSE06, even with the Fermi level at the conduction edge.", "The film doesn't go back once this defect is undone, so its changes include a lasting rearrangement."], "atoms": [{"line": "O 1s of atom 101", "is": "a hydroxyl's O", "neighbours_(and_how_many_O_each_metal_has)": "Ga at 2.04 Å (5 O), In at 2.23 Å (6 O), In at 2.32 Å (6 O); H at 0.969 Å", "from_the_defect_Å": 0.97, "in_the_perfect_film": "Ga at 1.90 Å (5 O), In at 2.10 Å (6 O), In at 2.15 Å (6 O)", "moved_from_there_Å": 0.28, "initial-state_shift_in_r²SCAN_eV": 1.11, "of_which_the_change_from_the_perfect_film_eV": 1.58, "shift_with_the_hole_eV": {"r²SCAN": 1.75, "LAK": 1.88, "HSE06": 1.75}}, {"line": "In 3d of atom 11", "is": "a metal with a share of the trapped electrons", "neighbours": "O at 2.25, 2.30, 2.31, 2.34 and 2.44 Å; nearest metal In at 3.09 Å", "from_the_defect_Å": 3.0, "in_the_perfect_film": "O at 2.09, 2.14, 2.22, 2.23, 2.26 and 2.43 Å; nearest metal Ga at 3.18 Å", "moved_from_there_Å": 0.36, "s_electrons_gained_in_r²SCAN": 0.14, "initial-state_shift_in_r²SCAN_eV": 0.54, "of_which_the_change_from_the_perfect_film_eV": -0.05, "shift_with_the_hole_eV": {"r²SCAN": -0.29, "LAK": -0.27, "HSE06": -0.33}}, {"line": "In 3d of atom 24", "is": "a metal with a share of the trapped electrons", "neighbours": "O at 2.11, 2.11, 2.21, 2.45 and 2.50 Å; nearest metal Ga at 3.05 Å", "from_the_defect_Å": 3.49, "in_the_perfect_film": "O at 2.08, 2.08, 2.16, 2.18, 2.27 and 2.35 Å; nearest metal Ga at 2.95 Å", "moved_from_there_Å": 0.29, "s_electrons_gained_in_r²SCAN": 0.08, "initial-state_shift_in_r²SCAN_eV": 0.16, "of_which_the_change_from_the_perfect_film_eV": 0.49, "shift_with_the_hole_eV": {"r²SCAN": -0.55, "LAK": -0.59, "HSE06": -0.6}}], "other_atoms_within_4_Å": {"columns": "the atom (and its neighbours), its distance from the defect in Å, its initial-state shift in r²SCAN, and the change in that from the perfect film, in eV", "rows": ["Ga 47 (5 O) 2.49 0.08 0.19", "O 105 (In4) 2.55 -0.04 -0.15", "In 12 (6 O) 2.67 -0.17 0.12", "O 75 (In2Ga) 2.81 0.13 0.08", "O 117 (In3Zn) 2.82 -0.35 -0.06", "In 34 (6 O) 2.88 0.18 -0.14", "O 110 (Ga2Zn) 2.89 0.09 0.03", "In 25 (5 O) 2.93 0.14 0.02", "O 142 (InGa2) 2.97 -0.09 0.05", "O 121 (InGa2) 2.99 -0.35 0.06", "O 100 (In2Ga) 3.28 -0.35 -0.27", "O 81 (In3) 3.33 -0.20 -0.06", "O 90 (InGa2) 3.47 0.12 0.03", "O 145 (In2Ga2) 3.62 0.22 -0.14", "O 167 (In2Ga, was In2Ga2) 3.64 0.12 -0.62", "Ga 37 (4 O) 3.65 -0.19 -0.07", "Zn 70 (5 O) 3.68 0.01 0.07", "In 5 (5 O) 3.75 0.18 0.21", "O 129 (InGaZn2) 3.82 0.06 -0.15", "Ga 48 (4 O) 3.92 -0.16 -0.06", "Ga 46 (5 O) 3.99 0.03 -0.07"]}, "initial-state_shifts_in_r²SCAN_of_the_cell's_101_O_other_than_a_hydroxyl's": {"mean_change_from_the_perfect_film_of_the_12_within_4_Å_eV": -0.1, "greatest_eV": {"here": 0.7, "at_the_same_sites_in_the_perfect_film": 0.74}, "number_over_+0.8_eV": {"here": 0, "at_the_same_sites_in_the_perfect_film": 0}}, "rough_addition_to_the_shifts_beside_the_defect_if_it_were_alone,_with_no_background_or_free_carriers,_as_a_point_charge_in_the_film's_calculated_static_permittivity_eV": -0.19, "mean_seconds_for_one_hole_on_16_vCPUs,_with_the_last_two_starting_from_r²SCAN's_orbitals": {"the start in PBEsol": 248, "r²SCAN": 402, "LAK": 547, "HSE06": 2914}, "run_times": ["r²SCAN ground state, with core levels and field gradients, in VASP, 2 runs (174 to 175 atoms): 867 to 928 s each on 16 vCPUs (AMD EPYC).", "single points with a core hole in r²SCAN, then LAK, then HSE06, in VASP, 3 runs (175 atoms): 3,374 to 5,101 s each on 16 vCPUs (AMD EPYC).", "LAK ground state, with core levels and field gradients, in VASP (175 atoms): 897 s on 16 vCPUs (AMD EPYC).", "HSE06 ground state, with core levels and field gradients, in VASP (175 atoms): 2,396 s on 16 vCPUs (Intel Xeon)."]}